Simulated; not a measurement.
{"material": "amorphous As₁₉Ge₁₁Se₇₀", "nominal_atomic_percent": {"As": 19.0, "Ge": 11.0, "Se": 70.0}, "how_its_cells_were_made": "A learned potential (a NEP) cooled 6 melts of about 100 atoms (starting temperature 1200 K) at 0.7 K/ps, under 0.3 GPa, and another, PET-MAD, annealed them. VASP, in r²SCAN+rVV10 without spin, then relaxed each glass's atoms and volume at 0 K. The melts were cooled under a load, which was chosen to bring six trial glasses near their measured densities. So fast a quench leaves more disorder than a real glass has, and the composition may really crystallise or unmix.", "cells": 6, "density": {"method": "The volume that VASP's r²SCAN+rVV10 gave after the learned potential's quench.", "known_error": "It was about 4% under the measured density in 32 chalcogenide glasses and films.", "g_per_cm3": 4.26}, "thermal_conductivity": {"method": "Calculated by the harmonic theory of Allen and Feldman, in r²SCAN+rVV10 without spin, by our plane-wave PAW DFT code. That relaxed each cell's atoms again at its volume, to 0.003 eV/Å, and found its force constants by perturbation theory, at 300 eV and Γ. They were interpolated to 4×4×4 wavevectors, with the long-ranged forces of the Born charges. Those forces are left out in cell 6, where the filled and empty levels at that k-point, which may be a defect's, lie within 0.5 eV, and the levels there are smeared by 0.05 eV. A mode's diffusivity sums its couplings to the others by the heat flux, and we gave that sum's delta function a Gaussian's standard deviation of 0.36 to 0.4 meV, which is four spacings of the lower half of the modes. The modes have Bose–Einstein statistics, and the structure is frozen at every temperature. Anharmonicity, the long free paths of sound waves, any electrons' heat and a film's interfaces are left out.", "known_error": "It usually reads low, and it failed its check on changes. For about 35 chalcogenide glasses and films at room temperature, it gave a median of about 0.75 of the measured value, and 0.6 to 1.15 for eight in ten. Most bulk selenides read about 0.7, as did Ge₂Sb₂Te₅, the best-measured film, while one laboratory's films and two Te-rich glasses mostly read high. It followed the changes among bulk Ge–Ga–Se glasses, but among like tellurides it did worse than assuming none. Other temperatures are unchecked, and many such glasses soften or crystallise below 600 K.", "numerical_tests": "In tests on about ten chalcogenide cells, another k-point moved the value at 300 K by up to 4%, and the recommended 500 eV by about 1% at most. Leaving out the Born charges' forces lowered it by 2 to 6%. VASP's force constants, with our own sum, gave 7% more in one cell. Twice the atoms moved GeSe₂'s by −1 ± 3%.", "cautions": ["Some of these results are doubtful; see the notes after them."], "at_300_k_w_per_m_k": 0.14, "its_standard_error_over_the_cells": 0.004, "by_cell_at_300_k_w_per_m_k": {"1": 0.131, "2": 0.132, "3": 0.143, "4": 0.147, "5": 0.154, "6": 0.129}, "thermal_diffusivity_at_300_k_mm2_per_s": 0.108, "by_temperature_w_per_m_k": {"100 K": 0.126, "150 K": 0.133, "200 K": 0.137, "250 K": 0.138, "300 K": 0.14, "400 K": 0.141, "500 K": 0.141, "600 K": 0.141}, "notes_on_the_results": {"cautions": ["In cells 5 and 6, some interpolated modes away from Γ are imaginary, and are left out."]}}, "minimum_thermal_conductivity": {"method": "Cahill and Pohl's formula, for comparison, with the speeds of sound from Voigt's averages of VASP's r²SCAN+rVV10 elastic constants. For those a learned potential proposed how the ions follow a strain.", "known_error": "It reads high. For about 35 chalcogenides, the value at 300 K was a median 1.3 times the measured one, and 1.1 to 2.1 for eight in ten. Such cells' Young's moduli average about 14% under the measured ones, so the speeds are probably a little low.", "longitudinal_and_transverse_speeds_km_per_s": [2.07, 1.09], "at_300_k_w_per_m_k": 0.24, "at_high_temperature_w_per_m_k": 0.24}, "thermodynamics": {"method": "Our harmonic sums over the same r²SCAN+rVV10 modes of our DFT code, at constant volume.", "known_error": "They weren't checked against measurements. They leave out anharmonicity, expansion, the glass transition and the configurational entropy.", "heat_capacity_j_per_g_k": {"100 K": 0.222, "150 K": 0.265, "200 K": 0.286, "250 K": 0.298, "300 K": 0.305, "400 K": 0.312, "500 K": 0.315, "600 K": 0.317}, "vibrational_entropy_at_300_k_j_per_k_and_mole_of_atoms": 41.7, "zero_point_energy_mev_per_atom": 26.9}, "vibrations": {"method": "Our sums over the same harmonic r²SCAN+rVV10 modes and Allen–Feldman diffusivities of our DFT code, with the cells pooled. A participation ratio is 1 where all atoms share a mode's energy equally.", "known_error": "They weren't checked against measurements. In four cells of various glasses, VASP's wavenumbers agreed within about 5 cm⁻¹ (root mean square). So small a cell describes the lowest band poorly, and overstates a localised mode's participation ratio.", "columns": ["per cent of the modes", "their mean diffusivity in mm²/s", "per cent of the conductivity at 300 K", "their mean participation ratio at Γ", "per cent of the infrared intensity at Γ, by the Born charges of cells 1, 2, 3, 4 and 5"], "by_wavenumber_per_cm": {"0 to 20": [3.3, 0.415, 13.4, 0.42, 0.1], "20 to 40": [9.6, 0.266, 25.1, 0.47, 0.4], "40 to 60": [10.5, 0.189, 19.3, 0.46, 0.9], "60 to 80": [10.4, 0.145, 14.7, 0.44, 1.6], "80 to 100": [9.8, 0.109, 10.3, 0.41, 2.5], "100 to 120": [8.2, 0.073, 5.8, 0.35, 2.4], "120 to 140": [5.8, 0.042, 2.3, 0.26, 1.4], "140 to 160": [2.2, 0.012, 0.3, 0.12, 0.5], "160 to 180": [0.2, 0.001, 0.0, 0.04, 0.3], "180 to 200": [3.2, 0.008, 0.2, 0.08, 3.2], "200 to 220": [4.4, 0.021, 0.8, 0.11, 19.6], "220 to 240": [8.2, 0.035, 2.5, 0.18, 25.2], "240 to 260": [8.2, 0.023, 1.7, 0.16, 13.3], "260 to 280": [8.5, 0.028, 2.0, 0.19, 12.9], "280 to 300": [5.8, 0.026, 1.3, 0.11, 10.8], "300 to 320": [1.7, 0.014, 0.2, 0.07, 4.8], "320 to 340": [0.1, 0.001, 0.0, 0.03, 0.0]}}, "dielectric_response": {"method": "Perturbation theory in r²SCAN+rVV10 by our DFT code, on one shifted k-point, with the ions' part from the harmonic modes at Γ. One soft mode can dominate that part in a cell, so these are medians over cells 1, 2, 3, 4 and 5.", "known_error": "These weren't checked against measurements, and defect levels in a quenched cell's gap can inflate them. In 99 chalcogenide cells the electronic constant was a median 6% above that of a method in VASP, and the static one 9%. In cell 4, the program warned that the k-points may be too few for this response.", "electronic_dielectric_constant": 7.04, "static_dielectric_constant": 9.24, "mean_born_charges_e": {"As": 1.66, "Ge": 2.43, "Se": -0.83}}, "run_times": ["r²SCAN+rVV10 relaxation, perturbation theory with a field and Allen–Feldman sums in our DFT code, 5 runs (97 to 103 atoms): 1,077 to 1,298 s each on 16 vCPUs (AMD EPYC).", "r²SCAN+rVV10 relaxation, perturbation theory and Allen–Feldman sums in our DFT code (103 atoms): 1,075 s on 16 vCPUs (AMD EPYC)."]}